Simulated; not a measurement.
{"formula": "Tl3Cu3Ta2S8", "space_group": "C2", "property": "self-trapping of a carrier as a small polaron", "of": {"carrier": "electron"}, "method": {"name": "r²SCAN+rVV10 supercell at one k-point, searched from several distortions in PBEsol, with the carrier's self-interaction avoided by taking its energy from an orbital of the distorted, neutral cell and its forces from a run with a twentieth of it, and corrected for the cell's size", "program": "VASP 6.6.1, with our DFT code for the permittivities, and pydefect 0.10.1 for the correction", "known_error": "In 34 cases in oxides and halides, of which only three were free holes, it agreed with measurement on whether a carrier traps itself."}, "notes": ["Only a few of the crystal's bonds and sites were distorted, so a trap elsewhere isn't ruled out.", "The values leave out spin–orbit coupling.", "The remaining notes are on the crystal's structure and ground state.", "r²SCAN+rVV10 puts Cu's and Ag's filled d levels too high, so such a compound's gap is typically 0.6 to 1.1 eV too narrow, and can close.", "With spin–orbit coupling a gap in r²SCAN+rVV10 is usually too narrow, so it needn't be nearer the real one than the gap without."], "caution": "Some of these results are doubtful; see the notes after them.", "values": {"trapping_energy_eV": 0.0}, "structure": {"cell": {"a": 19.234, "b": 5.514, "c": 7.237, "beta": 96.31}, "sites": [["Tl", "2a", 0, 0, 0], ["Tl", "4c", 0.1785, 0.5091, 0.2071], ["Cu", "2b", 0, 0.747, 0.5], ["Cu", "4c", 0.1263, 0.2452, 0.6808], ["Ta", "4c", 0.1317, 0.7449, 0.6911], ["S", "4c", 0.0383, 0.5094, 0.7564], ["S", "4c", 0.0945, 0.9798, 0.436], ["S", "4c", 0.1663, 1.0016, 0.9319], ["S", "4c", 0.2191, 0.4918, 0.6293]], "relaxed_in": "r²SCAN+rVV10", "starting_structure": "a calculated one from the Materials Project"}, "ground_state": {"method": "r²SCAN+rVV10", "program": "our DFT code", "energy_above_hull_meV_per_atom": 0, "magnetic_order": "none"}, "notes_on_the_results": {"notes": ["The supercell has 64 atoms, and its images lie 11.7 Å apart. In that cell, at one mean-value k-point, away from Γ, VASP relaxed six starting distortions with PBEsol, and then with r²SCAN+rVV10 the lowest that stayed localised and the likeliest that didn't. In r²SCAN+rVV10, at that k-point, the undistorted cell's lowest empty orbital is 55% on Ta, 18% on S, 14% on Tl and 13% on Cu, counting only what lies within spheres about the atoms, which would miss much of it if it is s-like.", "No self-trapped electron was found. Held on a single Ta (one with 4 S neighbours), it costs 0.04 eV more than a free electron at the conduction-band bottom, and is on the verge of spreading out. So the trapping energy is given as 0, though that cost is within this method's error. A large polaron, wider than the cell, isn't ruled out.", "A starting distortion around a single atom was calculated for Ta, Tl and Cu, and for no other element. A lower state may have been missed, since the starting structures covered one of the two sites of Cu."]}, "run_times": {"this_property": ["Our DFT code, r²SCAN single point (16 atoms, 30 k-points): 19 s on 4 vCPUs (AMD EPYC).", "Our DFT code, r²SCAN single point (16 atoms, 135 k-points): 12 s on 16 vCPUs (AMD EPYC).", "Our DFT code, r²SCAN single point with band energies, 2 runs (16 atoms, 30 k-points): 11 s (bands at 27 k-points) and 27 s (bands at 79 k-points) on 16 vCPUs (AMD EPYC).", "Our DFT code, r²SCAN DFPT Γ-point phonons, permittivity and Born charges with their ground state (16 atoms, 48 k-points, further k-points of its own for the field's response): 2.4 min on 16 vCPUs (Intel Xeon).", "Our DFT code, r²SCAN DFPT Γ-point phonons with their ground state (16 atoms, 162 k-points): 4.1 min on 16 vCPUs (Intel Xeon).", "pydefect, finite-size charge corrections, 4 runs: 3 to 6 s each on 4 vCPUs (AMD EPYC), summing to 17 s."]}}